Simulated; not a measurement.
{"formula": "MnPd", "space_group": "Pm-3m", "property": "magnetic order and moments", "units": {"net spin moment": "μB per formula unit", "spin moment of Mn": "μB"}, "notes": ["An atom's calculated moment is the spin within a sphere whose radius is about 0.4 of its shortest bond. That isn't what is measured: in an ionic crystal it leaves out part of the ion's spin, a tenth in one test. So no difference from a measured moment is worked out.", "A ground state's magnetic order is among collinear orders.", "A ground state's net spin moment is of the spins alone.", "A ground state's spin moment of Mn is of the spin within an atomic sphere.", "A hybrid's magnetic order is among a few collinear orders from r²SCAN's search.", "The starting structure is a calculated one from the Materials Project, with 2 atoms in the primitive cell.", "Each ground state has the lowest of a few collinear magnetic orders, which needn't be the real crystal's.", "A method without structure_from relaxed the crystal itself. Its time sums all of its runs on this crystal, with any search of magnetic orders. A method with structure_from starts from that ground state, whose runs its time leaves out, and so does one with relaxed_again_from, which then relaxes the crystal by its own method. Runs on elements and free atoms, which many crystals share, are mostly left out too. Machines differ, so like runs' times can differ severalfold. K-points are counted before symmetry."], "calculated": {"the local density approximation": [{"method": "LDA", "program": "our DFT code", "qualified_as": {"net spin moment": "in its own antiferromagnetic order"}, "values": {"magnetic order": "antiferromagnetic", "net spin moment": 0.0, "spin moment of Mn": 3.39}, "vCPU_hours": 0.26, "longest_run": "Our DFT code, LDA relaxation (2 atoms, 8,788 k-points, spin-polarised, 4 steps): 23 s on 4 vCPUs (Intel Xeon)"}], "GGAs": [{"method": "AM05", "program": "VASP 6.6.1", "qualified_as": {"net spin moment": "in its own antiferromagnetic order"}, "values": {"magnetic order": "antiferromagnetic", "net spin moment": 0.0, "spin moment of Mn": 3.6}}, {"method": "BLYP", "program": "our DFT code", "qualified_as": {"net spin moment": "in its own antiferromagnetic order"}, "values": {"magnetic order": "antiferromagnetic", "net spin moment": 0.0, "spin moment of Mn": 3.82}, "vCPU_hours": 0.44, "longest_run": "Our DFT code, BLYP relaxation (4 atoms, 3,328 k-points, spin-polarised, 5 steps): 56 s on 16 vCPUs (AMD EPYC)"}, {"method": "PBE", "program": "VASP 6.6.1", "qualified_as": {"net spin moment": "in its own antiferromagnetic order"}, "values": {"magnetic order": "antiferromagnetic", "net spin moment": 0.0, "spin moment of Mn": 3.78}}, {"method": "PBE", "program": "our DFT code", "qualified_as": {"net spin moment": "in its own antiferromagnetic order"}, "values": {"magnetic order": "antiferromagnetic", "net spin moment": 0.0, "spin moment of Mn": 3.78}, "vCPU_hours": 0.36, "longest_run": "Our DFT code, PBE relaxation (4 atoms, 588 k-points, spin-polarised, 11 steps): 41 s on 4 vCPUs (Intel Xeon)"}, {"method": "PBEsol", "program": "our DFT code", "qualified_as": {"net spin moment": "in its own antiferromagnetic order"}, "values": {"magnetic order": "antiferromagnetic", "net spin moment": 0.0, "spin moment of Mn": 3.62}, "vCPU_hours": 0.47, "longest_run": "Our DFT code, PBEsol relaxation (4 atoms, 3,744 k-points, spin-polarised, 5 steps): 61 s on 16 vCPUs (AMD EPYC)"}, {"method": "PBEsol", "program": "VASP 6.6.1", "qualified_as": {"net spin moment": "in its own antiferromagnetic order"}, "values": {"magnetic order": "antiferromagnetic", "net spin moment": 0.0, "spin moment of Mn": 3.62}}, {"method": "revPBE", "program": "our DFT code", "qualified_as": {"net spin moment": "in its own antiferromagnetic order"}, "values": {"magnetic order": "antiferromagnetic", "net spin moment": 0.0, "spin moment of Mn": 3.88}, "vCPU_hours": 0.25, "longest_run": "Our DFT code, revPBE single point with band energies (4 atoms, 3,528 k-points, bands at 326 k-points, spin-polarised): 36 s on 4 vCPUs (Intel Xeon)"}, {"method": "RPBE", "program": "our DFT code", "qualified_as": {"net spin moment": "in its own antiferromagnetic order"}, "values": {"magnetic order": "antiferromagnetic", "net spin moment": 0.0, "spin moment of Mn": 3.91}, "vCPU_hours": 0.33, "longest_run": "Our DFT code, RPBE relaxation (4 atoms, 3,528 k-points, spin-polarised, 4 steps): 34 s on 16 vCPUs (Intel Xeon)"}], "GGAs with dispersion forces": [{"method": "BEEF-vdW", "program": "VASP 6.6.1", "qualified_as": {"net spin moment": "in its own antiferromagnetic order"}, "values": {"magnetic order": "antiferromagnetic", "net spin moment": 0.0, "spin moment of Mn": 3.98}}, {"method": "optB86b-vdW", "program": "VASP 6.6.1", "qualified_as": {"net spin moment": "in its own antiferromagnetic order"}, "values": {"magnetic order": "antiferromagnetic", "net spin moment": 0.0, "spin moment of Mn": 3.71}}, {"method": "optB88-vdW", "program": "VASP 6.6.1", "qualified_as": {"net spin moment": "in its own antiferromagnetic order"}, "values": {"magnetic order": "antiferromagnetic", "net spin moment": 0.0, "spin moment of Mn": 3.75}}, {"method": "PBE+D3", "program": "our DFT code", "qualified_as": {"net spin moment": "in its own antiferromagnetic order"}, "values": {"magnetic order": "antiferromagnetic", "net spin moment": 0.0, "spin moment of Mn": 3.7}, "vCPU_hours": 0.26, "longest_run": "Our DFT code, PBE+D3 relaxation (4 atoms, 648 k-points, spin-polarised, 11 steps): 42 s on 4 vCPUs (Intel Xeon)"}, {"method": "rev-vdW-DF2", "program": "VASP 6.6.1", "qualified_as": {"net spin moment": "in its own antiferromagnetic order"}, "values": {"magnetic order": "antiferromagnetic", "net spin moment": 0.0, "spin moment of Mn": 3.7}}, {"method": "revPBE+D3", "program": "our DFT code", "qualified_as": {"net spin moment": "in its own antiferromagnetic order"}, "values": {"magnetic order": "antiferromagnetic", "net spin moment": 0.0, "spin moment of Mn": 3.71}, "vCPU_hours": 0.34, "longest_run": "Our DFT code, revPBE+D3 single point with band energies (4 atoms, 3,744 k-points, bands at 322 k-points, spin-polarised): 35 s on 4 vCPUs (Intel Xeon)"}, {"method": "rVV10", "program": "VASP 6.6.1", "qualified_as": {"net spin moment": "in its own antiferromagnetic order"}, "values": {"magnetic order": "antiferromagnetic", "net spin moment": 0.0, "spin moment of Mn": 3.71}}, {"method": "vdW-DF-cx", "program": "VASP 6.6.1", "qualified_as": {"net spin moment": "in its own antiferromagnetic order"}, "values": {"magnetic order": "antiferromagnetic", "net spin moment": 0.0, "spin moment of Mn": 3.69}}, {"method": "vdW-DF2", "program": "VASP 6.6.1", "qualified_as": {"net spin moment": "in its own antiferromagnetic order"}, "values": {"magnetic order": "antiferromagnetic", "net spin moment": 0.0, "spin moment of Mn": 3.85}}, {"method": "vdW-DF3-opt2", "program": "VASP 6.6.1", "qualified_as": {"net spin moment": "in its own antiferromagnetic order"}, "values": {"magnetic order": "antiferromagnetic", "net spin moment": 0.0, "spin moment of Mn": 3.68}}], "meta-GGAs": [{"method": "LAK", "program": "VASP 6.6.1", "qualified_as": {"net spin moment": "in its own antiferromagnetic order"}, "values": {"magnetic order": "antiferromagnetic", "net spin moment": 0.0, "spin moment of Mn": 4.25}}, {"method": "MS2", "program": "VASP 6.6.1", "qualified_as": {"net spin moment": "in its own antiferromagnetic order"}, "notes": ["In our tests on magnetic metals, MS2's runs in VASP on one structure settled in states up to 0.17 eV per atom apart."], "values": {"magnetic order": "antiferromagnetic", "net spin moment": 0.0, "spin moment of Mn": 3.96}}, {"method": "OFR2", "program": "VASP 6.6.1", "qualified_as": {"net spin moment": "in its own antiferromagnetic order"}, "values": {"magnetic order": "antiferromagnetic", "net spin moment": 0.0, "spin moment of Mn": 3.83}}, {"method": "revTPSS", "program": "VASP 6.6.1", "qualified_as": {"net spin moment": "in its own antiferromagnetic order"}, "values": {"magnetic order": "antiferromagnetic", "net spin moment": 0.0, "spin moment of Mn": 3.79}}, {"method": "r²SCAN", "program": "our DFT code", "qualified_as": {"net spin moment": "in its own antiferromagnetic order"}, "notes": ["In our tests r²SCAN made most magnetic metals' net moments too large, a few by over half. A weak moment can be several times too large, and even a large one may not be real."], "values": {"magnetic order": "antiferromagnetic", "net spin moment": 0.0, "spin moment of Mn": 4.12}, "vCPU_hours": 1.2, "longest_run": "Our DFT code, r²SCAN relaxation (4 atoms, 576 k-points, spin-polarised, 10 steps): 2.6 min on 4 vCPUs (Intel Xeon)"}, {"method": "r²SCAN", "program": "VASP 6.6.1", "qualified_as": {"net spin moment": "in its own antiferromagnetic order"}, "notes": ["In our tests r²SCAN made most magnetic metals' net moments too large, a few by over half. A weak moment can be several times too large, and even a large one may not be real."], "values": {"magnetic order": "antiferromagnetic", "net spin moment": 0.0, "spin moment of Mn": 4.13}}, {"method": "r²SCAN", "program": "ABINIT 10.8.3", "qualified_as": {"net spin moment": "in its own antiferromagnetic order"}, "notes": ["In our tests r²SCAN made most magnetic metals' net moments too large, a few by over half. A weak moment can be several times too large, and even a large one may not be real."], "values": {"magnetic order": "antiferromagnetic", "net spin moment": 0.0, "spin moment of Mn": 4.13}}, {"method": "r²SCAN+D3", "program": "our DFT code", "qualified_as": {"net spin moment": "in its own antiferromagnetic order"}, "notes": ["In our tests, without D3, r²SCAN made most magnetic metals' net moments too large, a few by over half. A weak moment can be several times too large, and even a large one may not be real."], "values": {"magnetic order": "antiferromagnetic", "net spin moment": 0.0, "spin moment of Mn": 4.09}, "vCPU_hours": 0.59, "longest_run": "Our DFT code, r²SCAN+D3 relaxation (4 atoms, 576 k-points, spin-polarised, 10 steps): 55 s on 4 vCPUs (Intel Xeon)"}, {"method": "r²SCAN+D4", "program": "our DFT code", "qualified_as": {"net spin moment": "in its own antiferromagnetic order"}, "notes": ["In our tests, without D4, r²SCAN made most magnetic metals' net moments too large, a few by over half. A weak moment can be several times too large, and even a large one may not be real."], "values": {"magnetic order": "antiferromagnetic", "net spin moment": 0.0, "spin moment of Mn": 4.1}, "vCPU_hours": 0.52, "longest_run": "Our DFT code, r²SCAN+D4 single point (8 atoms, 512 k-points, spin-polarised, light settings): 42 s on 4 vCPUs (Intel Xeon)"}, {"method": "r²SCAN+rVV10", "program": "our DFT code", "qualified_as": {"net spin moment": "in its own antiferromagnetic order"}, "notes": ["In our tests, without rVV10, r²SCAN made most magnetic metals' net moments too large, a few by over half. A weak moment can be several times too large, and even a large one may not be real."], "values": {"magnetic order": "antiferromagnetic", "net spin moment": 0.0, "spin moment of Mn": 4.09}, "vCPU_hours": 1.1, "longest_run": "Our DFT code, r²SCAN+rVV10 relaxation (4 atoms, 640 k-points, spin-polarised, 8 steps): 2.4 min on 4 vCPUs (Intel Xeon)"}, {"method": "SCAN", "program": "VASP 6.6.1", "qualified_as": {"net spin moment": "in its own antiferromagnetic order"}, "caution": "Some of these results are doubtful; see the notes after them.", "values": {"magnetic order": "antiferromagnetic", "net spin moment": 0.0, "spin moment of Mn": 4.1}, "notes_on_the_results": {"notes": ["The order that is lowest in the list has no final run to set against this one, so the pattern of the opposed spins is in doubt."]}}], "hybrid functionals": [{"method": "B3LYP", "program": "our DFT code", "qualified_as": {"net spin moment": "in its own antiferromagnetic order"}, "notes": ["In a magnetic alloy or element, B3LYP has several states of the d orbitals, and one of lower symmetry may lie below this one. In our tests in HSE06 one did in four of eight such metals, by 0.04 to 0.21 eV per atom. Opposed spins can themselves lower the symmetry and reach such a state, so the difference between the two orders may be off by as much."], "values": {"magnetic order": "antiferromagnetic", "net spin moment": 0.0, "spin moment of Mn": 4.35}, "vCPU_hours": 10, "longest_run": "Our DFT code, B3LYP relaxation (4 atoms, 1,024 k-points, spin-polarised, 8 steps): 22 min on 16 vCPUs (Intel Xeon)"}, {"method": "HSE06", "program": "our DFT code", "qualified_as": {"net spin moment": "in its own antiferromagnetic order"}, "notes": ["In a magnetic alloy or element, HSE06 has several states of the d orbitals, and one of lower symmetry may lie below this one. In our tests in HSE06 one did in four of eight such metals, by 0.04 to 0.21 eV per atom. Opposed spins can themselves lower the symmetry and reach such a state, so the difference between the two orders may be off by as much."], "values": {"magnetic order": "antiferromagnetic", "net spin moment": 0.0, "spin moment of Mn": 4.4}, "vCPU_hours": 7.1, "longest_run": "Our DFT code, HSE06 relaxation (4 atoms, 1,024 k-points, spin-polarised, 5 steps): 13 min on 16 vCPUs (Intel Xeon)"}, {"method": "HSE06+D3", "program": "our DFT code", "qualified_as": {"net spin moment": "in its own antiferromagnetic order"}, "notes": ["In a magnetic alloy or element, HSE06+D3 has several states of the d orbitals, and one of lower symmetry may lie below this one. In our tests in HSE06 one did in four of eight such metals, by 0.04 to 0.21 eV per atom. Opposed spins can themselves lower the symmetry and reach such a state, so the difference between the two orders may be off by as much."], "values": {"magnetic order": "antiferromagnetic", "net spin moment": 0.0, "spin moment of Mn": 4.33}, "vCPU_hours": 7.5, "longest_run": "Our DFT code, HSE06+D3 relaxation (4 atoms, 1,024 k-points, spin-polarised, 5 steps): 12 min on 16 vCPUs (Intel Xeon)"}, {"method": "HSEsol", "program": "our DFT code", "qualified_as": {"net spin moment": "in its own antiferromagnetic order"}, "notes": ["In a magnetic alloy or element, HSEsol has several states of the d orbitals, and one of lower symmetry may lie below this one. In our tests in HSE06 one did in four of eight such metals, by 0.04 to 0.21 eV per atom. Opposed spins can themselves lower the symmetry and reach such a state, so the difference between the two orders may be off by as much."], "values": {"magnetic order": "antiferromagnetic", "net spin moment": 0.0, "spin moment of Mn": 4.33}, "vCPU_hours": 7.3, "longest_run": "Our DFT code, HSEsol relaxation (4 atoms, 1,024 k-points, spin-polarised, 5 steps): 14 min on 16 vCPUs (Intel Xeon)"}, {"method": "PBE0", "program": "our DFT code", "qualified_as": {"net spin moment": "in its own antiferromagnetic order"}, "notes": ["In a magnetic alloy or element, PBE0 has several states of the d orbitals, and one of lower symmetry may lie below this one. In our tests in HSE06 one did in four of eight such metals, by 0.04 to 0.21 eV per atom. Opposed spins can themselves lower the symmetry and reach such a state, so the difference between the two orders may be off by as much."], "values": {"magnetic order": "antiferromagnetic", "net spin moment": 0.0, "spin moment of Mn": 4.39}, "vCPU_hours": 9.1, "longest_run": "Our DFT code, PBE0 relaxation (4 atoms, 1,024 k-points, spin-polarised, 5 steps): 15 min on 16 vCPUs (Intel Xeon)"}, {"method": "r²SCAN0", "program": "our DFT code", "qualified_as": {"net spin moment": "in its own antiferromagnetic order"}, "notes": ["In a magnetic alloy or element, r²SCAN0 has several states of the d orbitals, and one of lower symmetry may lie below this one. In our tests in HSE06 one did in four of eight such metals, by 0.04 to 0.21 eV per atom. Opposed spins can themselves lower the symmetry and reach such a state, so the difference between the two orders may be off by as much."], "values": {"magnetic order": "antiferromagnetic", "net spin moment": 0.0, "spin moment of Mn": 4.47}, "vCPU_hours": 9.5, "longest_run": "Our DFT code, r²SCAN0 relaxation (4 atoms, 1,024 k-points, spin-polarised, 5 steps): 11 min on 16 vCPUs (AMD EPYC)"}, {"method": "r²SCANh", "program": "our DFT code", "qualified_as": {"net spin moment": "in its own antiferromagnetic order"}, "notes": ["In a magnetic alloy or element, r²SCANh has several states of the d orbitals, and one of lower symmetry may lie below this one. In our tests in HSE06 one did in four of eight such metals, by 0.04 to 0.21 eV per atom. Opposed spins can themselves lower the symmetry and reach such a state, so the difference between the two orders may be off by as much."], "values": {"magnetic order": "antiferromagnetic", "net spin moment": 0.0, "spin moment of Mn": 4.31}, "vCPU_hours": 7.0, "longest_run": "Our DFT code, r²SCANh relaxation (4 atoms, 1,024 k-points, spin-polarised, 5 steps): 11 min on 16 vCPUs (Intel Xeon)"}]}, "without_a_value": [{"methods": ["PBE+U in our DFT code"], "why": "Our set-up doesn't run it: PBE+U's Hubbard U and elements' energies were fitted to oxides, and don't hold in an alloy."}, {"methods": ["r²SCAN-L in VASP"], "why": "Our set-up doesn't run it."}], "notes_on_the_results": {"notes_on_several_methods": [{"methods": "all", "note": "Its relaxed structure has space group P4/mmm."}]}}